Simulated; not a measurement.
{"title": "Selective deposition: binding and first reactions of H₂ [hydrogen] on bare Cu(110)", "notation": "A star marks what is bound to the surface.", "series": [{"series": "Selective deposition: H₂ [hydrogen] on each surface", "what_changes": "the surface"}, {"series": "Selective deposition: each co-reactant on bare Cu(110)", "what_changes": "the co-reactant"}], "method": {"slab": "The slab was cut from the bulk crystal, with 6 atomic layers. The lowest 2 are held at the bulk's places. For this record DFT relaxed all but the 24 held atoms of the slab's 72 (Cu₇₂), in a periodic cell of 10.07 by 10.68 Å at 90° (1.08 nm²) that is 22.5 Å high.", "dft": "Plane-wave PAW DFT, with a cutoff of 510 eV (around which the plane waves fade out), a 4×4 mesh of k-points shifted from Γ by 0.5 and 0.5 of a step, Gaussian smearing of 0.2 eV and a dipole correction. Each gas is one molecule in a box, at the same cutoff. Structures were converged on r²SCAN+rVV10's own forces, to 0.03 eV/Å unless a doubt says otherwise, by our optimiser, in which a learned potential only chooses the next point. Each energy is then a single point with a search for lower electronic states, magnetic ones included. The values in optB88-vdW, rev-vdW-DF2 and RPBE are such single points on r²SCAN+rVV10's structures, and not those methods' own minima or saddles. RPBE has no dispersion term, so can put a state that dispersion binds, as it does a large adsorbed molecule, far too high.", "search_for_poses": "Poses of the whole molecule were proposed by the learned potential PET-MAD-S 1.6.0 and another learned potential, from 208 starts and by brief heating. DFT relaxed 6 of the lowest. The bound state is the lowest that stayed whole, of those and of the reactions' own starts, and a lower one may exist.", "search_for_reactions": "The sorts of reaction were chosen by rule, from the molecule's groups and the face's sites. Each was searched with the potential PET-MAD (PET-MAD-S 1.6, learned from r²SCAN without spin), with D3(BJ) added, from many docked starts at a few sites of each kind and from the lowest poses, by climbing from half-made bonds and by driving them. DFT followed the likeliest paths of the likeliest sorts, going by their tops and by how firmly their products are held. A product is its own path's, and a lower one may lie at another site. A saddle has a negative curvature in DFT, and was followed down on both sides. No barrier was searched for between the gas, the bound state and a path's own start. A lower path, or another reaction altogether, may exist.", "warnings": "The optimiser's points go through the program's interface for dynamics, which can warn of a trajectory's energy whenever the search jumps to an unrelated structure. A real change of electronic state at a given structure shows against its single point, and is then listed as a doubt.", "states": "All of these are r²SCAN+rVV10's, unless a key names another method. An atom's number is its place in the cell, and a bonded neighbour is any atom within about 1.3 times the sum of the covalent radii, which at a saddle can be a mere contact. Energies count from the surface before the step, with any arriving gas far away. An imaginary wavenumber is from DFT's curvature along a direction that the optimiser's model gave, so its size is a lower limit. Where a molecule has no bound empty level, its LUMO is a state of its box. A d band's centre is taken from 10 eV below the Fermi level to 5 eV above. The dipole is the whole cell's, and is positive where its positive end is on top. Lists of vibrations hold the other atoms still, and so can give a smaller imaginary one. Positions are those of the molecule and the atoms that hold it, with the vacuum along +z."}, "known_errors": ["This method's transition states missed our check against measurements: r²SCAN+rVV10 put 18 of 19, mostly of small molecules on silicon and metals, lower against the gas than experiments do, and was off by 0.38 eV on average (76% of their mean size, or 3.7 decades in a rate at 250 °C), and rev-vdW-DF2 by 0.30 eV (59%). A second check judged r²SCAN+rVV10's mean errors by pass marks that we fixed beforehand. Its measurements are mostly of small molecules, and its desorptions mostly of weakly bound ones, near 200 K. The 55 free-energy barriers to desorption from metals were 22% off, mostly too high, which passes, but is no better than guessing one value for all (rev-vdW-DF2 was 30% off, mostly too low, and misses). Without Au and Ag r²SCAN+rVV10's error is 32%, which would miss. The 31 on bare oxides and graphite were 18% off, which passes (rev-vdW-DF2 was 29% off, and misses). The 20 prefactors of desorption were 1.5 decades off, mostly too high, which only just passes, but is no better than guessing one value for all. The 16 free-energy barriers to a first reaction on metals were 26% off, mostly too low, which misses (rev-vdW-DF2 was 26% off, mostly too low, and misses). The 14 free-energy barriers to a layer's decomposition on metals were 51% off, mostly too high, which misses, and is no better than guessing one value for all (rev-vdW-DF2 was 50% off, and misses). The worst was four times too high, in a perfect layer that left its fragments no free site, and 3 more layers gave no value. The 10 chances that a precursor reacts at a collision were 4.2 decades off, too high in 8, which misses, and is no better than guessing one value for all (rev-vdW-DF2 was 4.0 decades off, too high in 8, and misses). About half of those references are our estimates from the dose that saturates a face, whereas the calculation is for its best site. The 12 chances that H₂ or CH₄ reacts at a collision with a metal were 1.6 decades off, too high in 12, which passes (rev-vdW-DF2 was 1.0 decades off, too high in 10, and passes). The 43 full layers' densities were 27% off, which misses. On metals the outcome was right for 42 of 43 molecules that react on heating, and 18 of 27 that leave whole, which misses. Another 5 of its slowest cases hadn't ended. No rate was checked for a precursor of Mo, Ru or Hf, on a native oxide, or for any precursor on a layer.", "In r²SCAN+rVV10, 39 bound states moved by 0.02 eV on average (1% of the binding), and by 0.2 eV at most. The tops of 34 fastest reactions moved by 0.11 eV (11% of the barrier): four were lower by 0.1 to 0.5 eV, and three were higher, the worst by 0.8 and 1.2 eV. Once a slower reaction's top fell by 0.5 eV, which made it the fastest. Both searches share their potentials and their rules for sites, so they can miss the same path.", "Outside the rates, energies are electronic ones, extrapolated to no smearing, with no zero-point, thermal or entropy terms and no spin–orbit coupling. They hold for this slab and coverage, and the slab's size wasn't varied for this case.", "The face is one ideal slab, without steps, defects or impurities other than any that its description names, and it carries one such molecule in each cell.", "These are calculated steps on ideal slabs, and no forecast of whether or where a film grows, even where the methods agree. A rule that we built on such steps called 22 of 50 published cases of selective deposition rightly (44%), where always saying “no selectivity” gets 25."], "binding": {"value": {"quantity": "adsorption energy, which is negative where it binds. With its sign turned it's the barrier to desorption, if none lies in the way of adsorption", "eV": {"r²SCAN+rVV10": -0.17, "optB88-vdW": 0.02, "rev-vdW-DF2": -0.02, "RPBE": 0.19}, "agreement": "The slab's 3 methods with dispersion lie on both sides of zero, and span 0.19 eV, or 112% of r²SCAN+rVV10's value. RPBE, without dispersion, has the opposite sign to r²SCAN+rVV10."}, "relaxed_poses_above_the_lowest_in_r²SCAN+rVV10_eV": "0.00, 0.00, 0.00, 0.00, 0.00, 0.03. These are the relaxations' own energies, before any search for a lower magnetic state.", "held_by": "no bond or hydrogen bond, going by distances", "shortest_distances_Å": {"its H to the face's Cu": 1.76}, "its_most_stretched_bond": "H–H, by 7%", "states": {"the surface alone": {"bonded_neighbours_Å": {"Cu61": "Cu41 2.45, Cu49 2.46, Cu50 2.46, Cu52 2.46, Cu53 2.46, Cu70 2.52, Cu64 2.52"}, "bader_charges_e": {"Cu61": 0.0}, "work_function_eV": 4.54, "d_band_centres_from_the_fermi_level_eV": {"Cu61": -2.46}, "dipole_e_Å": -0.02}, "the free molecule": {"bonded_neighbours_Å": {"H73": "H74 0.74", "H74": "H73 0.74"}, "bader_charges_e": {"H73": 0.0, "H74": 0.0}, "homo_lumo_gap_eV": {"r²SCAN+rVV10": 10.91}}, "the bound molecule": {"bonded_neighbours_Å": {"Cu61": "H73 1.76, H74 1.76, Cu41 2.48, Cu50 2.50, Cu53 2.50, Cu49 2.50, Cu52 2.50, Cu64 2.54, Cu70 2.54", "H73": "H74 0.79, Cu61 1.76", "H74": "H73 0.79, Cu61 1.76"}, "bader_charges_e": {"Cu61": 0.11, "H73": -0.01, "H74": -0.01, "sum over the atoms from the gas": -0.01}, "work_function_eV": 4.33, "dipole_e_Å": 0.09}}, "vibrations": {"method": "r²SCAN+rVV10, harmonic, with imaginary wavenumbers written as negative", "moving_atoms": "H2", "zero_point_energy_less_the_reactants_eV": 0.09, "wavenumbers_per_cm": [3558, 1092, 601, 264, 232, 206]}, "positions_Å": "Cu61 7.55 0.00 12.29; H73 7.96 0.00 14.00; H74 7.17 -0.01 14.01"}, "reactions": [{"sort": "scission of its H–H bond", "equation": "H₂ → H* + H*", "reacting_bonds": {"where_the_path's_search_began": "over one Cu atom", "bonds_to_break": ["H73–H74"], "pairs_that_the_search_drew_together": ["H74–Cu67", "H73–Cu67"]}, "outcome": "One saddle was found on the path.", "values": [{"quantity": "barrier, from the bound molecule to the highest saddle", "eV": {"r²SCAN+rVV10": 0.45, "optB88-vdW": 0.57, "rev-vdW-DF2": 0.52, "RPBE": 0.55}, "agreement": "The slab's 3 methods with dispersion span 0.12 eV, or 27% of r²SCAN+rVV10's value."}, {"quantity": "energy of the highest saddle, from the reactants apart", "eV": {"r²SCAN+rVV10": 0.28, "optB88-vdW": 0.59, "rev-vdW-DF2": 0.49, "RPBE": 0.74}, "agreement": "The slab's 3 methods with dispersion agree on the sign, and span 0.31 eV, or 111% of r²SCAN+rVV10's value. RPBE, without dispersion, has the same sign as r²SCAN+rVV10."}, {"quantity": "reaction energy with all the products on the surface, from the reactants apart", "eV": {"r²SCAN+rVV10": -0.62, "optB88-vdW": -0.25, "rev-vdW-DF2": -0.31, "RPBE": -0.08}, "agreement": "The slab's 3 methods with dispersion agree on the sign, and span 0.37 eV, or 60% of r²SCAN+rVV10's value. RPBE, without dispersion, has the same sign as r²SCAN+rVV10."}], "states": [{"state": "the path's start", "is": "a minimum", "energy_eV": -0.17, "lengths_Å": {"H73–H74": 0.8, "H74–Cu67": 1.76, "H73–Cu67": 1.76}, "bonded_neighbours_Å": {"Cu67": "H73 1.76, H74 1.76, Cu47 2.48, Cu56 2.50, Cu55 2.50, Cu59 2.50, Cu58 2.50, Cu64 2.54, Cu70 2.54", "H73": "H74 0.80, Cu67 1.76", "H74": "H73 0.80, Cu67 1.76"}, "bader_charges_e": {"Cu67": 0.11, "H73": -0.01, "H74": -0.01, "sum over the atoms from the gas": -0.01}, "work_function_eV": 4.33, "dipole_e_Å": 0.09}, {"state": "the saddle", "is": "a saddle", "energy_eV": 0.28, "lengths_Å": {"H73–H74": 1.34, "H74–Cu67": 1.56, "H73–Cu67": 1.51}, "imaginary_wavenumber_per_cm": 1124, "bonded_neighbours_Å": {"Cu67": "H73 1.51, H74 1.56, Cu47 2.47, Cu64 2.47, Cu70 2.48, Cu56 2.49, Cu55 2.49, Cu59 2.51, Cu58 2.51", "H73": "Cu67 1.51", "H74": "Cu67 1.56, Cu70 1.84"}, "bader_charges_e": {"Cu67": 0.12, "H73": -0.12, "H74": -0.12, "sum over the atoms from the gas": -0.24}, "work_function_eV": 4.55, "dipole_e_Å": -0.05, "other_bonds_since_the_reactants": "Cu70–H74 formed"}, {"state": "the path's end", "is": "a minimum", "energy_eV": -0.62, "lengths_Å": {"H73–H74": 2.63, "H74–Cu67": 1.64, "H73–Cu67": 1.64}, "bonded_neighbours_Å": {"Cu67": "H74 1.64, H73 1.64, Cu70 2.48, Cu64 2.48, Cu59 2.55, Cu58 2.55, Cu56 2.55, Cu55 2.55, Cu47 2.59", "H73": "Cu64 1.61, Cu67 1.64", "H74": "Cu70 1.61, Cu67 1.64"}, "bader_charges_e": {"Cu67": 0.25, "H73": -0.29, "H74": -0.29, "sum over the atoms from the gas": -0.58}, "work_function_eV": 4.7, "dipole_e_Å": -0.14, "other_bonds_since_the_reactants": "Cu64–H73 and Cu70–H74 formed"}], "vibrations_at_its_top": {"method": "r²SCAN+rVV10, harmonic, with imaginary wavenumbers written as negative", "moving_atoms": "H2", "zero_point_energy_less_the_reactants_eV": 0.0, "wavenumbers_per_cm": [1787, 1549, 503, 424, 226, -1125]}, "positions_Å": {"the saddle": "Cu67 2.51 0.00 12.25; Cu70 4.99 0.00 12.28; H73 2.24 0.01 13.74; H74 3.54 0.00 13.42", "the path's end": "Cu64 0.04 0.00 12.26; Cu67 2.52 0.00 12.39; Cu70 5.00 0.00 12.26; H73 1.20 0.00 13.37; H74 3.83 0.00 13.37"}}], "rates": {"about": "Rates are by transition-state theory, from each named method's energies on r²SCAN+rVV10's structures, with a value for each temperature. The spread is the range of the methods' logarithms. rev-vdW-DF2 and optB88-vdW are close kin, so their agreement shows little. Gases are ideal, with their translation, rigid rotation, symmetry number and spin. Calculated vibrations are r²SCAN+rVV10's harmonic ones, of the whole molecule and of the surface's light atoms that it engages. A small imaginary one counts as real, and any under 50 cm⁻¹ is raised to that. Every site is taken to cover 0.2 nm², to match the calculated one, to ignore its neighbours and to trap each molecule that strikes it while it's empty. Desorption follows from that by detailed balance. “At once” marks a constant over kT/h, about 10¹³ s⁻¹, where this theory fails and no spread is given. A reaction's rate is how fast an unreacted site is converted for good, if that were its only reaction. A product can fall back until its by-product leaves, or until a further step uses it up, which is assumed to take a second. Only the time that a site spends unreacted is counted, so a rate can exceed that step's. An H atom that splits off an arriving molecule on a metal is assumed not to return. The rate includes the wait for a molecule, so it can't exceed the collisions, and methods that all reach that limit may still differ on the barrier. Tunnelling, other conformers and a weakly bound molecule's free gliding are left out, so the spread isn't the whole error. These are single steps on an ideal face, and not rates of growth.", "celsius": [150, 250, 350, 450], "gas_pressure_Pa": 10, "log10_collisions_with_a_site_per_second": [5.3, 5.2, 5.2, 5.1], "the_whole_molecule": {"vibrations": "calculated", "entropy_of_adsorption_J_per_mol_K_at_250_C_and_1_bar": -104, "desorption": {"log10_rate_constant_per_second": {"r²SCAN+rVV10": ["at once", "at once", "at once", "at once"], "rev-vdW-DF2": ["at once", "at once", "at once", "at once"], "optB88-vdW": ["at once", "at once", "at once", "at once"]}}, "log10_share_of_sites_taken_if_it_did_not_react": {"r²SCAN+rVV10": [-8.0, -8.3, -8.5, -8.6], "rev-vdW-DF2": [-9.8, -9.8, -9.7, -9.6], "optB88-vdW": [-10.3, -10.1, -10.0, -9.9], "spread": [2.3, 1.8, 1.5, 1.3]}}, "reactions": [{"equation": "H₂ → H* + H*", "note": "By r²SCAN+rVV10 at 150 °C its H could return within a second, so its rate holds only if that H is carried off.", "vibrations": "calculated", "over_its_transition_state_from_the_bound_molecule": {"log10_prefactor_per_second_at_250_C": 12.6, "arrhenius_activation_energy_eV_at_250_C": {"r²SCAN+rVV10": 0.37, "rev-vdW-DF2": 0.43, "optB88-vdW": 0.48}, "log10_rate_constant_per_second": {"r²SCAN+rVV10": [8.3, 9.1, 9.7, 10.1], "rev-vdW-DF2": [7.5, 8.5, 9.2, 9.6], "optB88-vdW": [6.9, 8.0, 8.7, 9.3], "spread": [1.4, 1.1, 1.0, 0.8]}}, "log10_reverse_rate_constant_per_second": {"r²SCAN+rVV10": [3.0, 5.0, 6.4, 7.3], "rev-vdW-DF2": [4.1, 5.9, 7.1, 8.0], "optB88-vdW": [3.8, 5.6, 6.9, 7.8], "spread": [1.1, 0.9, 0.7, 0.7]}, "log10_chance_that_a_colliding_molecule_reacts_before_it_leaves": {"r²SCAN+rVV10": [-5.0, -4.4, -4.0, -3.7], "rev-vdW-DF2": [-7.6, -6.5, -5.7, -5.1], "optB88-vdW": [-8.7, -7.4, -6.5, -5.8], "spread": [3.7, 3.0, 2.5, 2.1]}, "log10_rate_per_site_per_second": {"r²SCAN+rVV10": [0.2, 0.8, 1.2, 1.5], "rev-vdW-DF2": [-2.3, -1.3, -0.5, 0.0], "optB88-vdW": [-3.4, -2.2, -1.3, -0.7], "spread": [3.6, 3.0, 2.5, 2.2]}}]}, "run_times": ["placing of the adsorbate's starts, by geometry alone: 2 s on 4 vCPUs (AMD EPYC).", "relaxations with a learned potential, and not DFT, 2 runs (74 atoms): 1 to 13 s each on one shared H100.", "anneals by molecular dynamics, and relaxations with a learned potential, and not DFT, 2 runs (74 atoms): 31 to 42 s each on one shared H100.", "search for poses with the learned potential PET-MAD-S 1.6.0 and D3 (74 atoms): 570 s on 16 vCPUs (AMD EPYC).", "r²SCAN+rVV10 relaxation, with the learned potential PET-MAD choosing the steps, 8 runs (72 to 74 atoms): 89 to 323 s each on 16 vCPUs (AMD EPYC).", "r²SCAN+rVV10 single point, with a search for lower electronic states, 6 runs (72 to 74 atoms): 428 to 573 s each on 16 vCPUs (AMD EPYC).", "r²SCAN+rVV10 relaxation of a molecule in the DFT code, with the learned potential PET-MAD choosing the steps (2 atoms): 15 s on 8 vCPUs (AMD EPYC).", "r²SCAN+rVV10 single point of a molecule in the DFT code, with a search for lower electronic states (2 atoms): 15 s on 8 vCPUs (AMD EPYC).", "search for the step's paths with the learned potential PET-MAD and D3(BJ) (74 atoms): 1,272 s on 16 vCPUs (AMD EPYC).", "r²SCAN+rVV10 search for saddles and their ends in the DFT code, with the learned potential PET-MAD choosing the steps (74 atoms): 2,227 s on 16 vCPUs (AMD EPYC).", "rev-vdW-DF2 single point of a molecule in the DFT code, with a search for lower electronic states (2 atoms): 9 s on 8 vCPUs (AMD EPYC).", "optB88-vdW single point of a molecule in the DFT code, with a search for lower electronic states (2 atoms): 10 s on 8 vCPUs (AMD EPYC).", "RPBE single point of a molecule in the DFT code, with a search for lower electronic states (2 atoms): 5 s on 8 vCPUs (AMD EPYC).", "rev-vdW-DF2 single point, with a search for lower electronic states, 2 runs (72 to 74 atoms): 263 to 540 s each on 16 vCPUs (AMD EPYC).", "optB88-vdW single point, with a search for lower electronic states, 2 runs (72 to 74 atoms): 237 to 267 s each on 16 vCPUs (AMD EPYC).", "RPBE single point, with a search for lower electronic states, 2 runs (72 to 74 atoms): 232 to 234 s each on 16 vCPUs (AMD EPYC).", "rev-vdW-DF2 single points on 3 structures in the DFT code, with a search for lower electronic states (74 atoms): 989 s on 16 vCPUs (AMD EPYC).", "optB88-vdW single points on 3 structures in the DFT code, with a search for lower electronic states (74 atoms): 785 s on 16 vCPUs (AMD EPYC).", "RPBE single points on 3 structures in the DFT code, with a search for lower electronic states (74 atoms): 918 s on 16 vCPUs (AMD EPYC).", "r²SCAN+rVV10 force constants by finite differences in the DFT code, 3 runs (74 atoms): 447 to 702 s each on 16 vCPUs (AMD EPYC).", "r²SCAN+rVV10 force constants by finite differences in the DFT code (2 atoms): 29 s on 8 vCPUs (AMD EPYC)."]}